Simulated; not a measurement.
{"formula": "ZrRhAg2", "space_group": "I4/mmm", "property": "optical response and colour of a metal", "method": {"name": "r²SCAN", "program": "dft", "known_error": "In our tests on 21 metals, its reflectance near 633 nm missed the measured one by 4 percentage points in the median, but by 19 to 28 in copper, TiN and AuAl₂, and in an earlier test by 38 in VN."}, "notes": ["The spectrum is that of independent particles, without local fields or spin–orbit coupling. The free electrons' damping isn't calculated, but taken as 0.1 eV. The transitions between bands are smeared by 0.1 eV, and their lifetimes, which would smooth peaks and dips, are left out.", "A reflectance is a flat surface's at normal incidence, and the colour is that of its mirror reflection in daylight. They and ε are means over polarisations. The film is free-standing and has that mean ε, and the sunlight is AM1.5G. The sphere is far smaller than the wavelength, and a value for a range is a mean over photon energy.", "r²SCAN puts the filled d bands of Ag too high, so any transitions from them begin too low, in a true metal by some tenths of an eV.", "The lowest plasmon is taken as the first energy at which ε₁ rises through zero with an ε₂ under 2, or under 5 if that zero is sharp. The strongest peak of energy loss can lie far higher. Over 8 eV ε₁ often grazes zero, so the plasmon can be many eV wide, and another zero could have counted. Its energy hasn't been tested against measurement."], "values": {"unscreened_plasma_energy_of_free_electrons_eV": 4.41, "least_unscreened_plasma_energy_over_polarisations_eV": 3.03, "polarisation_of_plasmon_and_onset": "across c", "lowest_plasmon_eV": 11.26, "interband_onset_eV": null, "reflectance_percent": {"450 nm": 60, "550 nm": 55, "633 nm": 50, "650 nm": 49}, "permittivity_at_633_nm": {"ε1": 20, "ε2": 21}, "interband_ε2": {"0.5 eV": 4.2, "0.75 eV": 9.9, "1 eV": 11, "1.25 eV": 15, "1.5 eV": 17, "2 eV": 22, "3 eV": 30, "5 eV": 6.3}, "colour_CIELAB": {"L*": 79, "a*": -1, "b*": -5, "C*": 5}, "sunlight_absorbed_by_an_opaque_piece_percent": 48, "daylight_through_a_10_nm_film_percent": 15, "width_of_hyperbolic_range_eV": 0.0, "absorption_of_a_small_sphere_in_water_um2_per_um3": {"400 to 700 nm": 7.0, "700 to 1350 nm": 4.0}, "mean_interband_ε2_from_800_to_2500_nm": 12}, "structure": {"cell": {"a": 3.842, "c": 9.196}, "sites": [["Zr", "2a", 0, 0, 0], ["Rh", "2b", 0, 0, 0.5], ["Ag", "4d", 0, 0.5, 0.25]], "relaxed_in": "r²SCAN", "starting_structure": "a calculated one from the Alexandria database"}, "ground_state": {"method": "r²SCAN", "program": "dft", "energy_above_hull_meV_per_atom": 84, "magnetic_order": "none"}, "notes_on_the_results": {"notes": ["The free electrons' plasma energy is 4.41 eV (5.0 across c and 3.0 along c). The plasmon is given for light polarised across c, where the crystal conducts best. That polarisation's ε₁ first rises through zero at 0.88 eV, but with an ε₂ of 14 that is too damped to count as a plasmon. The lowest zero that is sharp, or has little loss, is the plasmon at 11.26 eV.", "Up to 8 eV, the mean ε₂ of the transitions between bands has a local peak of 34 at 2.8 eV. For light polarised across c, the ε₂ of the transitions between bands is already over 1 at 0.3 eV, the lowest energy that is looked at, so no onset is given. A clear window, in which it stays under 1 just above the plasmon, is looked for only where the plasmon lies under 5 eV.", "At 633 nm, depending on the polarisation, it reflects 52% across c and 46% along c, a contrast of 5 points by the unrounded values.", "Between 0.5 and 5 eV, a small sphere of it in water absorbs with its most prominent peak at 0.85 eV, where its cross-section for each volume is 5.4 μm² per μm³ and ε is −2.2 + 14i for the polarisation that absorbs most. By 5 eV that cross-section has risen further, to 83. The sphere's plasmon needs ε₁ near −3.5 and a small ε₂.", "From 0.55 eV to 0.87 eV, ε₁ is negative for one polarisation and positive for another, and that is the widest of several such stretches. But to count as hyperbolic it has to be larger in size than ε₂ in both, and no such range is 0.05 eV wide. Within that stretch it comes nearest at 0.66 eV, where ε is −23 + 16i across c and 10 + 11i along c."]}, "run_times": {"this_property": ["r²SCAN single point with independent-particle optics (4 atoms, 864 k-points, 65 bands, k·p interpolation between the k-points): 29 s on 4 vCPUs (AMD EPYC)."]}}